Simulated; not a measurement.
{"formula": "Ba2Pd7Al12", "space_group": "P-6", "property": "Bader charges", "method": {"name": "r²SCAN, with Bader's analysis of the density", "program": "our DFT code", "known_error": "In our tests on over 100 crystals, our DFT code's and VASP's mean charges of an element differed by 0.01 e in the median, and by about 0.3 e at most, in perchlorates, where our DFT code's match a calculation with all the electrons."}, "notes": ["Sites are numbered by element in the order of the structure's list, and are given only where an element's atoms differ by 0.05 e or more.", "A Bader charge is not an oxidation state: in a salt it's usually smaller, and in an alloy it also counts how the atoms share the space.", "Our own script averages the atoms' charges, and gives any maximum of the density on a bond between two like atoms of a non-metal or metalloid to those atoms.", "Electrons between the atoms, as in an electride, count as an atom's unless the density has a maximum there."], "values": {"mean_charges_e": {"Ba": 1.15, "Pd": -2.57, "Al": 1.31}, "charges_of_unlike_sites_e": {"Pd1": -2.7, "Pd2": -2.21, "Pd3": -2.89, "Al1": 1.14, "Al2": 1.54, "Al3": 1.15, "Al4": 1.4}, "mean_basin_volumes_Å3": {"Ba": 24.2, "Pd": 28.8, "Al": 10.4}}, "structure": {"cell": {"a": 10.098, "c": 4.253}, "sites": [["Ba", "1a", 0, 0, 0], ["Ba", "1d", "1/3", "2/3", 0.5], ["Pd", "1e", "2/3", "1/3", 0], ["Pd", "3j", 0.0097, 0.4497, 0], ["Pd", "3k", 0.2578, 0.2522, 0.5], ["Al", "3j", 0.1488, 0.7658, 0], ["Al", "3j", 0.3824, 0.2134, 0], ["Al", "3k", 0.0118, 0.2823, 0.5], ["Al", "3k", 0.5513, 0.4152, 0.5]], "relaxed_in": "r²SCAN", "starting_structure": "a calculated one from the Alexandria database"}, "ground_state": {"method": "r²SCAN", "program": "our DFT code", "energy_above_hull_meV_per_atom": 48, "magnetic_order": "none"}, "run_times": {"this_property": ["Our DFT code, r²SCAN single point with Bader charges (21 atoms, 300 k-points): 19 s on 16 vCPUs (AMD EPYC)."]}}